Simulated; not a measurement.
{"formula": "ScNi4Rh", "space_group": "F-43m", "property": "relaxed structure and formation energy", "method": {"name": "r²SCAN", "program": "dft", "known_error": "On magnetic metals in our tests, it missed measured formation enthalpies by 0.08 eV per atom and volumes by 2% on average. Its competing phases and elements may have used any of our builds. Put on one zero, their energies agreed within 0.13 meV per atom in nine of ten, but about one magnetic run in fifty ended in another state."}, "notes": ["A learned potential took the relaxation's first steps, and DFT finished it. No distortion of lower symmetry was looked for, except any that an order of spins or orbitals brings, so the crystal may be unstable against one.", "The hull is built from a list of measured and predicted phases of these elements, in the same method. Most of those were relaxed by a learned potential and then loosely by DFT, which in a few left the potential's cell as it was.", "In our tests the cohesive energies of 22 transition metals missed by 0.4 eV per atom on average, and a compound carries its elements' errors in proportion.", "The states at the Fermi level are averaged over about 0.1 eV.", "The formation energy is relative to hcp Sc (ferromagnetic in r²SCAN, unlike the real metal; the moments lower that metal by about 40 meV per Sc atom), ferromagnetic fcc Ni and fcc Rh.", "Our list of phases has no other structure of this formula, so none was compared.", "The calculation leaves out spin–orbit coupling, which is strong on Rh, and can change or remove the moments, and with them the order and any gap.", "r²SCAN can give a metal moments that are too large, or that the real one lacks, and can choose the wrong order."], "values": {"formation_energy_eV_per_atom": -0.308, "energy_above_hull_meV_per_atom": 50, "cohesive_energy_eV_per_atom": 4.99, "band_gap_eV": 0.0, "states_at_fermi_level_per_eV_per_atom": 1.01, "unenhanced_sommerfeld_coefficient_mJ_per_K2_per_mol_of_atoms": 2.39, "density_g_per_cm3": 8.48, "volume_Å3_per_atom": 12.49, "magnetic_order": "ferromagnetic", "kind_of_order_is_decided_in_this_method": true, "net_moment_μB_per_formula_unit": 2.65, "dimensions_of_bonding": 3, "is_polar": false, "nearest_neighbours_Å": {"Ni–Ni": 2.35, "Ni–Rh": 2.77, "Sc–Ni": 2.78}, "neighbours": {"Sc": "12 Ni at 2.78 Å and 4 Rh at 2.90 Å", "Ni": "6 Ni (3 at 2.35 and 3 at 2.38 Å), 3 Rh at 2.77 Å and 3 Sc at 2.78 Å [icosahedron]", "Rh": "12 Ni at 2.77 Å and 4 Sc at 2.90 Å"}, "lowest_mixture_of_other_formulas": [{"formula": "Ni", "share_of_atoms": 0.667}, {"formula": "ScRh", "space_group": "Pm-3m", "share_of_atoms": 0.333, "formation_energy_eV_per_atom": -1.075, "structure_is_from": "the Materials Project"}], "energy_above_that_mixture_meV_per_atom": 50}, "structure": {"cell": {"a": 6.692}, "sites": [["Sc", "4a", 0, 0, 0], ["Ni", "16e", 0.624, 0.624, 0.624], ["Rh", "4c", 0.25, 0.25, 0.25]], "relaxed_in": "r²SCAN", "before_relaxation": {"source": "a calculated one from the Alexandria database", "space_group": "F-43m", "cell": {"a": 6.755}, "sites": [["Sc", "4a", 0, 0, 0], ["Ni", "16e", 0.6245, 0.6245, 0.6245], ["Rh", "4c", 0.25, 0.25, 0.25]]}}, "notes_on_the_results": {"notes": ["The relaxed crystal is itself among the listed phases, one from Alexandria."]}, "run_times": {"relaxation_and_ground_state": ["The learned potential PET-OMat, first guess at the structure, which DFT may not use (6 atoms): 12 s on 4 vCPUs (Intel Xeon).", "r²SCAN single point, 10 runs: from 4 s (6 atoms, 9×9×9 k-mesh, light settings) to 76 s (12 atoms, 432 k-points, spin-polarised, light settings) on 4 vCPUs (AMD EPYC), summing to 4.2 min.", "r²SCAN single point, 4 runs (12 atoms, spin-polarised): from 10 s to 25 s (both of those: 432 k-points, light settings) on 16 vCPUs (AMD EPYC), summing to 79 s.", "r²SCAN relaxation (6 atoms, 8×8×8 k-mesh, spin-polarised, 5 steps): 12 s on 4 vCPUs (AMD EPYC).", "r²SCAN relaxation (12 atoms, 256 k-points, spin-polarised, 5 steps): 18 s on 16 vCPUs (AMD EPYC).", "r²SCAN single point (12 atoms, 432 k-points, spin-polarised, light settings): 9.5 min on 16 vCPUs (AMD EPYC).", "r²SCAN single point with band energies (6 atoms, 11×11×11 k-mesh, bands at 108 k-points, spin-polarised): 21 s on 4 vCPUs (AMD EPYC).", "Together these used 3.3 vCPU-hours."]}}